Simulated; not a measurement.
{"formula": "Bi(NO3)3", "space_group": "P2_1/c", "property": "refractive index and optical absorption", "method": {"name": "r²SCAN with spin–orbit coupling, by independent particles, with the shift that would give HSE06's gap without the coupling, and without excitons, local fields or phonons", "program": "dft", "known_error": "In our tests it missed 15 measured gaps of compounds of Tl, Pb or Bi by 0.4 eV on average, mostly too low, and eight refractive indices were 4% too high."}, "notes": ["Each transition is smeared by 0.1 eV, which limits how well an onset is placed.", "Local fields would lower the index and the absorption most for light polarised perpendicular to its layers. In our tests on four layered semiconductors, that index less the one within the layers was 0.2 to 0.6 too high, so a large birefringence may be half the real one, and a small one many times too small or of the wrong sign.", "The nitrate ion also absorbs light near 4.1 eV, by an excitation within the ion, which a band gap leaves out (in water at 303 nm: Holliman et al., 2017, Sci. Rep. 7, 11105).", "The remaining notes are on the crystal's structure and ground state.", "Without spin–orbit coupling, a wide gap in r²SCAN+rVV10 of an oxide of Bi is typically within about 10% of the measured edge of absorption.", "With spin–orbit coupling a gap in r²SCAN+rVV10 is usually too narrow, so it needn't be nearer the real one than the gap without."], "caution": "The crystal's structure or ground state is in some doubt; see the notes after the results.", "values": {"refractive_index_at_long_wavelengths": 1.83, "electronic_permittivity": 3.36, "refractive_index_at_589_nm": 1.88, "refractive_index_at_589_nm_by_polarisation": {"at 37° from a": 1.84, "along b": 1.87, "at 40° from c": 1.93}, "birefringence_at_long_wavelengths": 0.092, "birefringence_at_589_nm": 0.096, "abbe_number": 26, "onset_of_direct_absorption_at_1_per_μm_eV": 4.79, "onset_above_band_gap_eV": 0.02, "onset_of_direct_absorption_at_10_per_μm_eV": 4.9, "direct_absorption_at_589_nm_per_μm": 0, "efficiency_of_an_ideal_solar_cell_0.5_μm_thick_by_direct_absorption_percent": 0.0}, "structure": {"cell": {"a": 10.906, "b": 6.281, "c": 9.77, "beta": 93.16}, "sites": [["Bi", "4e", 0.2335, 0.1536, 0.2166], ["N", "4e", -0.0018, 0.1324, 0.6581], ["N", "4e", 0.2924, 0.7149, 0.2021], ["N", "4e", 0.3843, 0.2092, 0.9744], ["O", "4e", 0.0399, 0.262, 0.5753], ["O", "4e", 0.0598, 0.0879, 0.7667], ["O", "4e", 0.1046, 0.5497, 0.8688], ["O", "4e", 0.2153, 0.6998, 0.6166], ["O", "4e", 0.2652, 0.217, 0.9596], ["O", "4e", 0.3224, 0.527, 0.1907], ["O", "4e", 0.3385, 0.6715, 0.7975], ["O", "4e", 0.4288, 0.1398, 0.0853], ["O", "4e", 0.4448, 0.2289, 0.3805]], "relaxed_in": "r²SCAN+rVV10", "starting_structure": "a guess, made by putting other elements into another crystal's structure, and relaxing or resizing it with learned potentials"}, "ground_state": {"method": "r²SCAN+rVV10", "program": "dft", "energy_above_hull_meV_per_atom": 0, "magnetic_order": "none"}, "notes_on_the_results": {"notes": ["Every transition is moved up by 1.26 eV, which without the coupling would make the least direct gap 5.12 eV, as in HSE06. The coupling narrows r²SCAN's least direct gap by 0.33 eV, to 3.53 eV, which the shift makes 4.79 eV. It narrows r²SCAN's band gap by 0.34 eV, and the same change turns the 5.11 eV in HSE06 into 4.77 eV.", "All polarisations reach 1 per μm together, at 4.79 eV.", "Up to 12 eV, the mean ε₂, smoothed by 0.1 eV, has a peak of 7.2 at 6.9 eV.", "Without the coupling, by the same functional and shift, absorption would reach 1 per μm at 5.12 eV, which is 0.01 eV above its band gap of 5.11 eV; the spread between polarisations would be 0.09 eV; the index at 589 nm would be 1.84; the Abbe number would be 30.1; a film's efficiency would be 0.0%.", "HSE06's own gap with the coupling is 4.56 eV, where this spectrum takes 4.77.", "The remaining notes are on the crystal's structure and ground state.", "The ground state's band edges weren't searched for again with spin–orbit coupling, so its gap with that may be too wide."]}, "run_times": {"this_property": ["r²SCAN single point, 2 runs (52 atoms): 9 s (18 k-points) and 19 s (60 k-points) on 16 vCPUs (AMD EPYC).", "r²SCAN single point with band energies, 2 runs (52 atoms, 18 k-points): 19 s (bands at 17 k-points) and 39 s (bands at 66 k-points) on 16 vCPUs (AMD EPYC).", "HSE06 single point with band energies (52 atoms, 12 k-points, bands at 8 k-points): 42 s on 32 vCPUs (AMD EPYC).", "r²SCAN+SOC single point with band energies (52 atoms, 18 k-points, with a search for the band edges over many further k-points): 43 s on 16 vCPUs (AMD EPYC).", "r²SCAN+SOC single point with independent-particle optics (52 atoms, 45 k-points, 360-point k-mesh for the optics, 630 bands): 22 min on 16 vCPUs (AMD EPYC).", "r²SCAN single point with independent-particle optics, 2 runs (52 atoms, 315 bands): 44 s (24 k-points, 12-point k-mesh for the optics, k·p interpolation between the k-points) and 2.8 min (45 k-points, 360-point k-mesh for the optics) on 16 vCPUs (AMD EPYC).", "Together these used 7.8 vCPU-hours."]}}